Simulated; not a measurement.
{"formula": "Cs3KMn2Br8", "space_group": "P-3m1", "property": "band gap", "method": {"name": "HSE06, without phonons or spin–orbit coupling", "program": "dft"}, "notes": ["Whether the gap is direct is judged in the zone of the magnetic cell, which is twice as large as the crystal's primitive cell and folds its bands.", "Excitations within a partly filled d shell can absorb light far below this gap.", "The remaining notes are on the crystal's structure and ground state.", "r²SCAN+U+rVV10 can choose the wrong magnetic order, or give one to a crystal that really has none."], "structure": {"cell": {"a": 7.867, "c": 10.172}, "sites": [["Cs", "1a", 0, 0, 0], ["Cs", "2d", "1/3", "2/3", 0.3882], ["K", "1b", 0, 0, 0.5], ["Mn", "2d", "1/3", "2/3", 0.8108], ["Br", "2d", "1/3", "2/3", 0.0509], ["Br", "6i", 0.1684, 0.8316, 0.7007]], "relaxed_in": "r²SCAN+U+rVV10 (U = 1.7 eV on Mn)", "starting_structure": "a calculated one from the Alexandria database"}, "values": {"band_gap_eV": 4.85, "gap_type": "direct", "least_direct_gap_eV": 4.85, "sizes_of_the_largest_moments_within_atomic_spheres_μB": {"Mn": 4.38}}, "ground_state": {"method": "r²SCAN+U+rVV10", "program": "dft", "energy_above_hull_meV_per_atom": 69, "band_gap_eV": 4.21, "magnetic_order": "antiferromagnetic"}, "notes_on_the_results": {"on_the_method": {"known_error": "We have no test on such salts of divalent manganese, and in our tests on ten ionic halides without moments, to which it gave 4 to 6 eV, HSE06 was 1.1 to 2.6 eV narrower than the measured band gap."}}, "run_times": {"this_property": ["HSE06 single point with band energies (28 atoms, 4 k-points, bands at 7 k-points, spin-polarised): 2.0 min on 32 vCPUs (Intel Xeon)."]}}